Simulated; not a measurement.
{"formula": "Tb(OH)2Cl", "space_group": "P2_1/m", "property": "band gap under pressure", "method": {"name": "r²SCAN, from cells of slightly less and more volume with the shape and atoms relaxed, at 0 K", "program": "our DFT code", "known_error": "In our tests of r²SCAN on nine mostly stiff crystals without moments, the gap's dE/d ln V was on average 1.0 eV from the measured one and its dE/dP 7 meV per GPa, though a soft crystal's error per GPa can be many times that; none of those tests used our PAW files with 4f in the core."}, "notes": ["The remaining notes are on the crystal's structure and ground state.", "Tb is calculated as trivalent, with its 4f electrons held in the core, so their moment and levels are left out. Its PAW file is pslibrary's, regenerated with an added f projector that was set by agreement with VASP.", "Tb's filled 4f level can really lie above the anions' bands, and narrow the gap greatly.", "The gap in r²SCAN is usually too narrow, unless a real 4f level lies inside it."], "caution": "Some of these results are doubtful; see the notes after them.", "values": {"gap_slope_with_pressure_meV_per_GPa": null, "gap_slope_with_log_volume_eV": null, "least_direct_gap_slope_with_log_volume_eV": null, "hydrostatic_bulk_modulus_GPa": null}, "structure": {"cell": {"a": 6.183, "b": 3.656, "c": 6.654, "beta": 108.07}, "sites": [["Tb", "2e", 0.2094, 0.25, 0.383], ["O", "2e", 0.0538, 0.25, 0.6611], ["O", "2e", 0.603, 0.25, 0.4117], ["H", "2e", 0.156, 0.25, 0.8045], ["H", "2e", 0.6209, 0.25, 0.2724], ["Cl", "2e", 0.7365, 0.25, 0.9309]], "relaxed_in": "r²SCAN", "starting_structure": "a measured one from the Crystallography Open Database"}, "ground_state": {"method": "r²SCAN", "program": "our DFT code", "energy_above_hull_meV_per_atom": 0, "band_gap_eV": 5.26, "magnetic_order_without_4f_moments": "none"}, "notes_on_the_results": {"notes": ["With 2% less and more volume (steps of 0.02 in ln V), and the shape and atoms relaxed, the pressure changes by +0.81 and −0.83 GPa, which is a bulk modulus of 41.1 GPa. Each 1% of volume changes a by 0.57%, b by −0.14% and c by 0.20%, and the angles too. Since layers, chains and molecules are too easily squeezed without dispersion forces, that modulus can't be trusted, and nor can a slope per GPa, so neither counts as a result.", "The r²SCAN gap changes by +81 meV when squeezed and by −53 meV when stretched. Those make no single slope. The squeezed side alone gives a dE/d ln V of −4.05 eV and the stretched side −2.67, and neither counts as a result.", "The least direct gap changes by +81 meV when squeezed and by −53 meV when stretched. Those make no single slope. The squeezed side alone gives a dE/d ln V of −4.05 eV and the stretched side −2.67, and neither counts as a result."]}, "run_times": {"this_property": ["Our DFT code, r²SCAN relaxation in a fixed cell, 9 runs (12 atoms, 240 k-points): from 8 s (1 step) to 16 s (5 steps) on 16 vCPUs (AMD EPYC), summing to 2.0 min.", "Our DFT code, r²SCAN single point with band energies, 3 runs (12 atoms, 60 k-points): from 11 s (bands at 77 k-points) to 17 s (bands at 76 k-points) on 4 vCPUs (AMD EPYC), summing to 41 s.", "Together these used 34 vCPU-minutes."]}}